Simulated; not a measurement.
{"formula": "Ag2Pu2O7", "space_group": "C2/m", "property": "electric field gradients and quadrupole couplings", "method": {"name": "r²SCAN+U (U = 1 eV on Pu)", "program": "dft", "known_error": "In our tests on 74 crystals, none a known magnet or with a U, 83 quadrupole couplings lay typically 10% from the measured ones, but small ones can be far off, and in four salts with nearly degenerate d orbitals Fe's Mössbauer splittings were mostly 1.6 to 3 times too large."}, "notes": ["The gradients are for atoms at rest. Vzz is the tensor's principal value of largest size. A coupling is the size of eQVzz/h, for the isotope's tabulated quadrupole moment Q (Stone, IAEA, INDC(NDS)-0833, 2021). A site's number counts its element's sites in the structure's order.", "Spin–orbit coupling is left out, which can move the gradients at and beside Pu. In our tests it moved some heavy elements' by next to nothing, and Bi's in Bi₂Se₃ by over half.", "The gradients are those of the magnetic state, whose order, uneven filling of the orbitals or slight distortion can give a site a gradient or an asymmetry that the structure's symmetry forbids. Where it makes a site's atoms differ, the largest is given. An NQR line leaves out the hyperfine field of that order, which would split it.", "The remaining notes are on the crystal's structure and ground state.", "With spin–orbit coupling a gap in r²SCAN+U is usually too narrow, so it needn't be nearer the real one than the gap without.", "r²SCAN+U can choose the wrong magnetic order, or give one to a crystal that really has none."], "caution": "Some of these results are doubtful; see the notes after them.", "structure": {"cell": {"a": 12.687, "b": 8.051, "c": 6.632, "beta": 110.8}, "sites": [["Ag", "2a", 0, 0, 0], ["Ag", "2b", 0, 0.5, 0], ["Ag", "4h", 0, 0.2503, 0.5], ["Pu", "4e", 0.25, 0.25, 0], ["Pu", "4i", 0.2592, 0, 0.5475], ["O", "4i", 0.1045, 0, 0.4518], ["O", "4i", 0.2826, 0, 0.9287], ["O", "4i", 0.4169, 0, 0.6316], ["O", "8j", 0.0945, 0.2097, 0.8874], ["O", "8j", 0.2498, 0.2852, 0.7002]], "relaxed_in": "r²SCAN+U (U = 1 eV on Pu)", "starting_structure": "a guess, made by putting other elements into another crystal's structure, and relaxing or resizing it with learned potentials"}, "values": {"sites": {"Ag1": {"Vzz_1e21_V_per_m2": 9.08, "asymmetry": 0.04}, "Ag2": {"Vzz_1e21_V_per_m2": -8.09, "asymmetry": 0.56}, "Ag3": {"Vzz_1e21_V_per_m2": 3.22, "asymmetry": 0.03}, "Pu1": {"Vzz_1e21_V_per_m2": null}, "Pu2": {"Vzz_1e21_V_per_m2": null}, "O1": {"Vzz_1e21_V_per_m2": 3.45, "asymmetry": 0.4, "Vzz_axis": "towards a neighbouring Pu", "isotope": "17O", "quadrupole_coupling_size_MHz": 2.13, "highest_NQR_line_MHz": 0.622}, "O2": {"Vzz_1e21_V_per_m2": -3.84, "asymmetry": 0.45, "Vzz_axis": "at 82° to its shortest bond (to Pu)", "isotope": "17O", "quadrupole_coupling_size_MHz": 2.38, "highest_NQR_line_MHz": 0.689}, "O3": {"Vzz_1e21_V_per_m2": 2.68, "asymmetry": 0.55, "Vzz_axis": "towards a neighbouring Pu", "isotope": "17O", "quadrupole_coupling_size_MHz": 1.66, "highest_NQR_line_MHz": 0.472}, "O4": {"Vzz_1e21_V_per_m2": 5.05, "asymmetry": 0.68, "Vzz_axis": "towards a neighbouring Pu", "isotope": "17O", "quadrupole_coupling_size_MHz": 3.13, "highest_NQR_line_MHz": 0.873}, "O5": {"Vzz_1e21_V_per_m2": -5.65, "asymmetry": 0.78, "Vzz_axis": "at 89° to its shortest bond (to Pu)", "isotope": "17O", "quadrupole_coupling_size_MHz": 3.49, "highest_NQR_line_MHz": 0.958}}}, "ground_state": {"method": "r²SCAN+U", "program": "dft", "energy_above_hull_meV_per_atom": 99, "magnetic_order": "antiferromagnetic"}, "notes_on_the_results": {"notes": ["In 10²¹ V/m², Vzz comes out as −73.8 (asymmetry 0.70) at Pu1 and +53.2 (asymmetry 0.18) at Pu2. That isn't given as a value, since the f shell may be partly filled, and this calculation can't be relied on for which of its orbitals are filled.", "By Löwdin's projections, O2's p orbital along the axis of Vzz holds 1.66 electrons, and the two across it 1.54 each on average; O4's p orbital along the axis of Vzz holds 1.46 electrons, and the two across it 1.59 each on average; O5's p orbital along the axis of Vzz holds 1.67 electrons, and the two across it 1.52 each on average. These counts move charge from anions to cations, so they compare only between sites with like neighbours, and to about 0.03 electron. In our tests an imbalance of under 0.2 electron followed the gradient poorly.", "The remaining notes are on the crystal's structure and ground state.", "The ground state's moments on plutonium are the spins alone, without the orbital moments that spin–orbit coupling brings. The real moments on plutonium, and their order, may be quite different, or they may vanish.", "The electrons with a U may settle in several states, and this is the lowest that a search found in this cell.", "The ground state's band edges weren't searched for again with spin–orbit coupling, so its gap with that may be too wide."]}, "run_times": {"this_property": ["r²SCAN+U single point with electric field gradients (44 atoms, 72 k-points, spin-polarised): 47 s on 16 vCPUs (AMD EPYC).", "r²SCAN+U single point (44 atoms, 72 k-points, spin-polarised): 2.1 min on 16 vCPUs (AMD EPYC).", "Together these used 46 vCPU-minutes."]}}